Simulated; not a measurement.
{"formula": "PuBi", "space_group": "Fm-3m", "property": "altermagnetism and spin splitting", "method": {"name": "r²SCAN+rVV10", "program": "dft", "known_error": "Its classing of a given order agreed with a second analysis for all 137 antiferromagnets in our tests, so it is as sure as the calculated order and structure."}, "notes": ["These values belong to the calculated collinear order, which may well not be the real one, and another order would have others.", "The values leave out spin–orbit coupling.", "The remaining notes are on the crystal's structure and ground state.", "A partly filled 5f shell has several states in r²SCAN, and a calculation can end in one that is up to 0.1 eV per atom above the lowest, with another gap and another ranking of the magnetic orders. In our tests, r²SCAN's volumes for metals with moments on plutonium ran from 6% too small to 10% too large.", "The moments on plutonium are the spins alone, without the orbital moment, which opposes the spin and is usually as large or larger. The real moments on plutonium, and their order, may be quite different, and in many such metals they vanish. With five 5f electrons plutonium's real moment is about 1 μB at most, and with six it is zero, so a larger spin here doesn't mean a larger real moment.", "DFT can miss strong correlation in the 5f bands of plutonium, so the real states at the Fermi level may be quite different.", "r²SCAN+rVV10 can give a metal moments that are too large, or that the real one lacks, and can choose the wrong order."], "caution": "The crystal's structure or ground state is in some doubt; see the notes after the results.", "values": {"is_altermagnet": false, "largest_spin_moment_within_a_sphere_μB": 5.05}, "measured": ["Measured: ordered moment 0.5 μB (for Pu)."], "structure": {"cell": {"a": 6.451}, "sites": [["Pu", "4a", 0, 0, 0], ["Bi", "4b", 0.5, 0.5, 0.5]], "relaxed_in": "r²SCAN+rVV10", "starting_structure": "a calculated one from the Materials Project"}, "ground_state": {"method": "r²SCAN+rVV10", "program": "dft", "energy_above_hull_meV_per_atom": 0, "magnetic_order": "antiferromagnetic"}, "notes_on_the_results": {"notes": ["In the calculated order, spins are opposed in 2/3 of the Pu–Pu pairs at 4.56 Å and in 1/3 at 6.45 Å. The real crystal's pattern can be another.", "It isn't an altermagnet, since a translation takes one spin's atoms to the other's, which makes the two spins' bands the same at every k-point. None of the orders that were searched is one.", "The remaining notes are on the crystal's structure and ground state.", "In its magnetic order, a distortion strains the crystal by up to 0.3%, which is averaged out in the structure that is given.", "Spin–orbit coupling takes the ground state's density of states at the Fermi level from 0.50 to 0.00 per eV per atom. So large a change may come from a sharp peak, and is then unreliable."]}}